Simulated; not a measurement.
{"formula": "BeBrCl", "space_group": "Ima2", "property": "refractive index and optical absorption", "method": {"name": "r²SCAN+rVV10 by independent particles, moved to HSE06's gap, without excitons, local fields, phonons or spin–orbit coupling", "program": "dft", "known_error": "In our tests on 54 crystals with direct gaps over 1.2 eV, it missed the refractive index measured below the gap by 3% on average, while Abbe numbers were about a quarter too high, and absorption near the edge was often only half the measured."}, "notes": ["Local fields would lower the index and the absorption most for light polarised perpendicular to its chains.", "The onsets rest on HSE06's gap, which is too narrow in such halides, and leave out excitons, which lower a real edge and so take back part of that error. In our tests on five, that gap lay from 1.5 eV under the measured edge of absorption to 0.3 above it.", "The remaining notes are on the crystal's structure and ground state.", "The gap of a halide in r²SCAN+rVV10 is typically 25 to 35% too narrow, by our tests."], "values": {"refractive_index_at_long_wavelengths": 1.72, "electronic_permittivity": 2.97, "refractive_index_at_589_nm": 1.74, "refractive_index_at_589_nm_by_polarisation": {"along a": 1.77, "along b": 1.73, "along c": 1.73}, "birefringence_at_long_wavelengths": 0.046, "birefringence_at_589_nm": 0.048, "abbe_number": 49, "onset_of_direct_absorption_at_1_per_μm_eV": 7.26, "onset_above_band_gap_eV": 0.22, "onset_of_direct_absorption_at_10_per_μm_eV": 7.72, "direct_absorption_at_589_nm_per_μm": 0, "efficiency_of_an_ideal_solar_cell_0.5_μm_thick_by_direct_absorption_percent": 0.0}, "structure": {"cell": {"a": 5.34, "b": 10.222, "c": 5.351}, "sites": [["Be", "4a", 0, 0, 0], ["Br", "4b", 0.25, 0.1213, 0.2268], ["Cl", "4b", 0.25, 0.6042, 0.2961]], "relaxed_in": "r²SCAN+rVV10", "starting_structure": "a calculated one from the Open Quantum Materials Database"}, "ground_state": {"method": "r²SCAN+rVV10", "program": "dft", "energy_above_hull_meV_per_atom": 12, "magnetic_order": "none"}, "notes_on_the_results": {"notes": ["Every transition is moved up by 0.72 eV, which makes the least direct gap 7.10 eV, as in HSE06. The band gap in HSE06 is 7.04 eV, and without phonons nothing is absorbed between the two.", "The transition across r²SCAN+rVV10's least direct gap, at Γ, is weak: its Kane energy 2|p|²/m is 0.17 eV, as a mean over polarisations (0.00 along a, 0.00 along b and 0.50 along c). The first transition at that point whose mean Kane energy is 1 eV or more lies 0.09 eV higher.", "Some polarisation reaches 1 per μm at 7.20 eV, and at 7.68 eV all of them do, a spread of 0.48 eV. By axis, it is first reached at 7.68 eV along a, 7.20 eV along b and 7.35 eV along c.", "Up to 14 eV, the mean ε₂, smoothed by 0.1 eV, has a peak of 7.2 at 10.4 eV."]}, "run_times": {"this_property": ["HSE06 single point with band energies (6 atoms, 32 k-points, bands at 3 k-points): 5 s on 16 vCPUs (Intel Xeon).", "r²SCAN+rVV10 single point with independent-particle optics (6 atoms, 128 k-points, 46 bands, k·p interpolation between the k-points): 29 s on 4 vCPUs (Intel Xeon).", "r²SCAN+rVV10 single point with independent-particle optics (6 atoms, 128 k-points, 1 k-point for the optics, 18 empty bands): 23 s on 4 vCPUs (Intel Xeon).", "Together these used 4.8 vCPU-minutes."]}}